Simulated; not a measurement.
{"formula": "MnIn2SnO6", "space_group": "R3", "property": "lattice thermal conductivity", "of": {"temperature_K": 600}, "method": {"name": "the phonons' Boltzmann equation with three-phonon, four-phonon and isotope scattering but none by spins, and wave-like tunnelling between branches, on forces from r²SCAN+U", "program": "The DFT code, phono3py 4.13 and FourPhonon 1.3, with our own scripts for the force constants", "known_error": "In our test of r²SCAN near 300 K on 7 crystals with such strongly damped phonons, it was typically a factor of 1.4 from the measured value, and mostly too low. None of those was a metal or a magnet, or held hydrogen."}, "notes": ["The crystal is taken as perfectly ordered, and any mixing of its elements on one kind of site, as in a solid solution, would usually lower the conductivity, and greatly if their masses differ widely.", "The conductivity is a mean over directions, for the perfect lattice as it is at 0 K, whether or not that survives to this temperature.", "The force constants were fitted to the forces in 70 randomly displaced supercells, with Born charges found by perturbation theory with PBEsol+U, on the crystal as relaxed in that, with a U of 3.9 eV on Mn.", "The strongest bonds set the cubic forces' share, which says little of a loosely held atom.", "The carriers' medians are weighted by the heat that each mode carries, and that of the free path needn't be the product of the other two. These medians follow whichever modes still carry the heat, so more scattering can raise them.", "Branches are counted from the lowest at each wavevector.", "The phonons' mesh has 1,089 wavevectors, and a listed mode's share of the heat is that of all its equivalent wavevectors together. The modes nearest Γ also stand for the longer waves that the mesh misses, so their shares, and those of the lowest frequencies, depend on the mesh.", "Tunnelling between branches is in the conductivity, and is left out of the shares of the heat and of the medians.", "An element's sites are numbered in the order in which the structure lists them.", "The heat capacity and the diffusivity too are the vibrations' alone.", "Wavevectors q are in the reciprocal axes of the conventional cell.", "The values leave out spin–orbit coupling.", "The remaining notes are on the crystal's structure and ground state.", "In our tests on oxides of divalent Mn or Ni, the gap in r²SCAN with a U was mostly too narrow, by up to 1.8 eV.", "r²SCAN+U can choose the wrong magnetic order, or give one to a crystal that really has none."], "caution": "Some of these results are doubtful; see the notes after them.", "structure": {"cell": {"a": 5.446, "c": 14.479}, "sites": [["Mn", "3a", 0, 0, 0], ["In", "3a", 0, 0, 0.2171], ["In", "3a", 0, 0, 0.7208], ["Sn", "3a", 0, 0, 0.5107], ["O", "9b", 0.0007, 0.7104, 0.6086], ["O", "9b", 0.0175, 0.3163, 0.1126]], "relaxed_in": "r²SCAN+U (U = 1.7 eV on Mn)", "starting_structure": "a calculated one from the Alexandria database"}, "values": {"conductivity_W_per_m_K": 4.6, "conductivity_by_axis_W_per_m_K": {"a": 4.6, "b": 4.6, "c": 4.5}, "isotopically_pure_conductivity_W_per_m_K": 4.6, "conductivity_in_100_nm_grains_W_per_m_K": 3.2, "conductivity_by_axis_within_one_100_nm_grain_W_per_m_K": {"a": 3.3, "b": 3.3, "c": 3.0}, "frequency_below_which_heat_is_carried_in_100_nm_grains_cm-1": {"50%": 74, "90%": 181}, "percent_of_heat_by_the_lowest_three_branches_in_100_nm_grains": 77, "lattice_thermal_diffusivity_mm2_per_s": 1.5, "isochoric_heat_capacity_MJ_per_m3_K": 3.13, "heat_carriers": {"median_free_path_nm": 36, "median_speed_km_per_s": 3.0, "median_lifetime_ps": 9.3, "percent_of_heat_capacity_that_carries_half_the_heat": 0.5}, "frequency_below_which_heat_is_carried_cm-1": {"50%": 59, "90%": 153}, "percent_of_heat_by_frequency_cm-1": {"0 to 20": 2, "20 to 40": 20, "40 to 60": 31, "60 to 80": 14, "80 to 100": 15, "100 to 120": 4, "120 to 140": 3, "140 to 160": 2, "160 to 180": 3, "180 to 200": 2, "over 200": 5}, "percent_of_heat_by_branch": {"1": 20, "2": 36, "3": 28, "4": 1, "5": 2, "6": 3, "7 to 30": 10}, "modes_that_carry_the_most_heat": [{"branch": 3, "at": "q = (1/11, 0, 0)", "equivalent_wavevectors": 6, "frequency_cm-1": 42, "speed_km_per_s": 6.4, "lifetime_ps": 26, "percent_of_heat": 7.7}, {"branch": 2, "at": "q = (1/11, 0, 0)", "equivalent_wavevectors": 6, "frequency_cm-1": 21, "speed_km_per_s": 3.2, "lifetime_ps": 65, "percent_of_heat": 4.9}, {"branch": 2, "at": "q = (1/11, 0, 1/3)", "equivalent_wavevectors": 6, "frequency_cm-1": 32, "speed_km_per_s": 3.1, "lifetime_ps": 62, "percent_of_heat": 4.6}, {"branch": 3, "at": "q = (0, 0, 1/3)", "equivalent_wavevectors": 2, "frequency_cm-1": 43, "speed_km_per_s": 5.5, "lifetime_ps": 40, "percent_of_heat": 4.1}, {"branch": 1, "at": "q = (0, 1/11, 1/3)", "equivalent_wavevectors": 6, "frequency_cm-1": 32, "speed_km_per_s": 3.1, "lifetime_ps": 42, "percent_of_heat": 3.0}, {"branch": 3, "at": "q = (1/11, 0, 1/3)", "equivalent_wavevectors": 6, "frequency_cm-1": 59, "speed_km_per_s": 5.8, "lifetime_ps": 10, "percent_of_heat": 2.5}, {"branch": 2, "at": "q = (0, 1/11, 1/3)", "equivalent_wavevectors": 6, "frequency_cm-1": 33, "speed_km_per_s": 3.2, "lifetime_ps": 28, "percent_of_heat": 2.2}, {"branch": 1, "at": "q = (1/11, 0, 0)", "equivalent_wavevectors": 6, "frequency_cm-1": 19, "speed_km_per_s": 3.0, "lifetime_ps": 34, "percent_of_heat": 2.2}], "heat_capacity_weighted_anharmonic_linewidth_percent_of_frequency": 4.0, "cubic_forces_at_classical_thermal_displacements_percent_of_harmonic": 22, "four_phonon_percent_of_heat_carrying_phonons_scattering": 9, "tunnelling_percent_of_conductivity": 10}, "ground_state": {"method": "r²SCAN+U", "program": "dft", "energy_above_hull_meV_per_atom": 17, "magnetic_order": "antiferromagnetic"}, "notes_on_the_results": {"notes": ["The forces are those of the antiferromagnetic state that was calculated, at 0 K. Its spins then have less symmetry than the crystal, so the fit averages the force constants over their domains, and misses the harmonic forces by 0.9%. Heat that the spins carry is left out, and so is their scattering of phonons. That scattering would lower the lattice's part, above all where the spins are disordered. In our test at 300 K, MnF₂, MnO and MnTe, and NiO and Fe₂O₃ with a U, came out at 0.7 to 1.4 times their measured conductivities, but Cr₂O₃ at 3.4 times.", "The conductivity would be 8% higher without four-phonon scattering, and unchanged in the relaxation-time approximation.", "Our own correction for the longest sound waves, which phono3py's mesh samples poorly, gives 13% of the conductivity.", "The grains' walls are taken to scatter every phonon. The conductivity in grains includes 0.47 W/(m K) of tunnelling, which was calculated again with the walls' scattering added to the modes' widths. The values by axis within one grain include tunnelling.", "Tunnelling isn't calculated again for the mean values without four-phonon scattering and with one isotope of each element, but is held at 0.47 W/(m K).", "By the fitted force constants, the lowest optical mode at Γ is 128 cm⁻¹, moving the atoms mostly along c, with 57% of its kinetic energy on In (40% on In1 and 17% on In2), 21% on Mn and 19% on Sn; and the lowest mode of the waves that double the cell, at q = (0, 0, 3/2), is 89 cm⁻¹, moving the atoms mostly perpendicular to c, with 44% of its kinetic energy on In (34% on In1), 38% on Sn and 16% on O. A mode can be low because its atoms are heavy, so these shares needn't show which atom is held most loosely.", "At 600 K its phonons are strongly damped. Heat then also shifts their frequencies, which is left out, and can change the value by a third or more.", "A separate calculation of its harmonic spectrum, by frozen waves, found no imaginary mode at its own wavevectors."]}, "run_times": {"this_property": ["Drawing of randomly displaced supercells: 2 s on 4 vCPUs (AMD EPYC).", "r²SCAN+U single point, 74 runs (spin-polarised): from 15 s (60 atoms, 6 k-points) to 1.8 min (100 atoms, 18 k-points) on 16 vCPUs, summing to 42 min.", "PBEsol+U single point (20 atoms, 36 k-points, spin-polarised): 20 s on 4 vCPUs (AMD EPYC).", "PBEsol+U single point, 2 runs (20 atoms, spin-polarised): 23 s (160 k-points) and 27 s (192 k-points) on 16 vCPUs (AMD EPYC).", "PBEsol+U relaxation (20 atoms, 72 k-points, spin-polarised, 4 steps): 27 s on 16 vCPUs (AMD EPYC).", "PBEsol+U single point with band energies, 2 runs (20 atoms, 160 k-points, spin-polarised): 29 s (bands at 30 k-points) and 77 s (bands at 274 k-points) on 16 vCPUs (AMD EPYC).", "PBEsol+U DFPT permittivity and Born charges with their ground state (20 atoms, 160 k-points, further k-points of its own for the field's response, spin-polarised): 6.4 min on 16 vCPUs (AMD EPYC).", "phono3py and FourPhonon, phonon Boltzmann transport with three-phonon scattering and randomly sampled four-phonon processes, after a fit of force constants to given forces (10 atoms, 1,089 three-phonon q-points): 4.7 min on 16 vCPUs (AMD EPYC).", "Together these used 15 vCPU-hours."]}}